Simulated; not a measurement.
{"formula": "Ca2Pd7Al12", "space_group": "P-6", "property": "Bader charges", "method": {"name": "r²SCAN, with Bader's analysis of the density", "program": "our DFT code", "known_error": "In our tests on over 100 crystals, our DFT code's and VASP's mean charges of an element differed by 0.01 e in the median, and by about 0.3 e at most, in perchlorates, where our DFT code's match a calculation with all the electrons."}, "notes": ["Sites are numbered by element in the order of the structure's list, and are given only where an element's atoms differ by 0.05 e or more.", "A Bader charge is not an oxidation state: in a salt it's usually smaller, and in an alloy it also counts how the atoms share the space.", "Our own script averages the atoms' charges, and gives any maximum of the density on a bond between two like atoms of a non-metal or metalloid to those atoms.", "Electrons between the atoms, as in an electride, count as an atom's unless the density has a maximum there."], "values": {"mean_charges_e": {"Ca": 1.4, "Pd": -2.87, "Al": 1.44}, "charges_of_unlike_sites_e": {"Pd1": -2.8, "Pd2": -2.47, "Pd3": -3.29, "Al1": 1.3, "Al2": 1.61, "Al3": 1.35, "Al4": 1.51}, "mean_basin_volumes_Å3": {"Ca": 14.0, "Pd": 30.1, "Al": 9.6}}, "structure": {"cell": {"a": 9.879, "c": 4.183}, "sites": [["Ca", "1a", 0, 0, 0], ["Ca", "1d", "1/3", "2/3", 0.5], ["Pd", "1e", "2/3", "1/3", 0], ["Pd", "3j", 0.0151, 0.4615, 0], ["Pd", "3k", 0.2482, 0.2435, 0.5], ["Al", "3j", 0.1578, 0.7694, 0], ["Al", "3j", 0.3749, 0.206, 0], ["Al", "3k", 0.0133, 0.2808, 0.5], ["Al", "3k", 0.5468, 0.412, 0.5]], "relaxed_in": "r²SCAN", "starting_structure": "a calculated one from the Alexandria database"}, "ground_state": {"method": "r²SCAN", "program": "our DFT code", "energy_above_hull_meV_per_atom": 27, "magnetic_order": "none"}, "run_times": {"this_property": ["Our DFT code, r²SCAN single point with Bader charges (21 atoms, 300 k-points): 27 s on 16 vCPUs (AMD EPYC)."]}}